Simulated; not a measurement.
{"formula": "Na3O(OH)", "space_group": "Ima2", "property": "relaxed structure and formation energy", "method": {"name": "r²SCAN", "program": "dft", "known_error": "On oxides and halides in our tests, it missed measured formation enthalpies by 0.07 eV per atom and volumes by 1% on average. Its competing phases and elements may have used any of our builds. Put on one zero, their energies agreed within 0.13 meV per atom in nine of ten, but about one magnetic run in fifty ended in another state."}, "notes": ["A learned potential took the relaxation's first steps, and DFT finished it. No distortion of lower symmetry was looked for, except any that an order of spins or orbitals brings, so the crystal may be unstable against one.", "The hull is built from a list of measured and predicted phases of these elements, in the same method. Most of those were relaxed by a learned potential and then loosely by DFT, which in a few left the potential's cell as it was.", "A label such as Na1 counts that element's sites, in the structure's order.", "The formation energy is relative to bcc Na, O₂ molecules and H₂ molecules.", "Our list of phases has no other structure of this formula, so none was compared.", "The gap in r²SCAN is typically 20 to 30% too narrow, by our tests."], "structure": {"cell": {"a": 5.825, "b": 5.538, "c": 10.281}, "sites": [["Na", "4a", 0, 0, 0], ["Na", "4a", 0, 0, 0.2632], ["Na", "4a", 0, 0, 0.5617], ["O", "4b", 0.25, 0.2115, 0.1288], ["O", "4b", 0.25, 0.7192, 0.9018], ["H", "4b", 0.25, 0.6637, 0.3318]], "relaxed_in": "r²SCAN", "before_relaxation": {"source": "a calculated one from the Alexandria database", "space_group": "Ima2", "cell": {"a": 5.907, "b": 5.606, "c": 10.539}, "sites": [["Na", "4a", 0, 0, 0], ["Na", "4a", 0, 0, 0.2627], ["Na", "4a", 0, 0, 0.5624], ["O", "4b", 0.25, 0.2111, 0.1278], ["O", "4b", 0.25, 0.7217, 0.8996], ["H", "4b", 0.25, 0.6599, 0.3312]]}}, "values": {"formation_energy_eV_per_atom": -1.338, "energy_above_hull_meV_per_atom": 60, "cohesive_energy_eV_per_atom": 3.21, "band_gap_eV": 1.86, "gap_is_direct": false, "least_direct_gap_eV": 1.91, "density_g_per_cm3": 2.04, "volume_Å3_per_atom": 13.82, "magnetic_order": "none", "dimensions_of_bonding": 3, "is_polar": true, "nearest_neighbours_Å": {"O–H": 0.97, "Na–O": 2.27}, "neighbours": {"Na1": "4 O (2 at 2.29 and 2 at 2.36 Å) [NaO₄ tetrahedron, angles 101 to 129°]", "Na2": "4 O (2 at 2.32 and 2 at 2.37 Å) [NaO₄ tetrahedron, angles 103 to 119°]", "Na3": "4 O (2 at 2.27 and 2 at 2.51 Å) [NaO₄, with angles of 98, 100, 103 and 145°]", "O1": "6 Na (2 at 2.27, 2 at 2.29 and 2 at 2.32 Å)", "O2": "1 H at 0.97 Å and 6 Na (2 at 2.36, 2 at 2.37 and 2 at 2.51 Å)", "H": "1 O at 0.97 Å"}, "shortest_distances_of_other_pairs_Å": {"Na–Na": 2.71}, "lowest_mixture_of_other_formulas": [{"formula": "Na2O", "space_group": "Fm-3m", "share_of_atoms": 0.5, "formation_energy_eV_per_atom": -1.356, "structure_is_from": "the Materials Project"}, {"formula": "NaOH", "space_group": "Pbcm", "share_of_atoms": 0.5, "formation_energy_eV_per_atom": -1.439, "structure_is_from": "the Materials Project"}], "energy_above_that_mixture_meV_per_atom": 60}, "notes_on_the_results": {"notes": ["Through their 4 O, Na1 and Na3 each share edges with 5 Na, and corners with 10 Na (Na–O–Na 98 to 167°). Through its 4 O, Na2 shares edges with 4 Na, and corners with 12 Na (Na–O–Na 98 to 167°).", "The relaxed crystal is itself among the listed phases, one from Alexandria.", "No moments survive from a start with parallel spins.", "The band gap is indirect, from a point near k = (0.43, 0.54, 0) to Γ. The least direct gap lies at Γ. Here k is in the reciprocal axes of the conventional cell."]}, "run_times": {"relaxation_and_ground_state": ["The learned potential PET-MAD, first guess at the structure, which DFT may not use (12 atoms): 10 s on 4 vCPUs (Intel Xeon).", "r²SCAN single point, 2 runs (12 atoms): 11 s (245 k-points) and 18 s (72 k-points, spin-polarised) on 4 vCPUs (Intel Xeon).", "r²SCAN relaxation (12 atoms, 72 k-points, 6 steps): 16 s on 4 vCPUs (Intel Xeon).", "r²SCAN single point with band energies, 3 runs (12 atoms, 72 k-points): from 12 s (bands at 21 k-points) to 17 s (bands at 77 k-points) on 4 vCPUs (Intel Xeon), summing to 42 s.", "Together these used 6.5 vCPU-minutes."]}}